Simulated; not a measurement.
{"formula": "KNdW2O8", "space_group": "C2/m", "property": "band gap under pressure", "method": {"name": "r²SCAN, from cells of slightly less and more volume with the shape and atoms relaxed, at 0 K", "program": "our DFT code", "known_error": "In our tests of r²SCAN on nine mostly stiff crystals without moments, the gap's dE/d ln V was on average 1.0 eV from the measured one and its dE/dP 7 meV per GPa, though a soft crystal's error per GPa can be many times that; none of those tests used our PAW files with 4f in the core."}, "notes": ["With 4f held in the core, the band edges are those of the other electrons, and the real crystal may have a 4f level between them.", "The slopes leave out spin–orbit coupling, which can change them.", "The remaining notes are on the crystal's structure and ground state.", "Nd is calculated as trivalent, with its 4f electrons held in the core, so their moment and levels are left out. Its PAW file is pslibrary's, regenerated with an added f projector that was set by agreement with VASP.", "The gap in r²SCAN is usually too narrow, but the 4f levels that are left out, above all Pr's and Tb's, can really lie inside a wide gap, and make the real one narrower still.", "The ground state's values with spin–orbit coupling are our DFT code's without it, plus the changes that VASP finds in r²SCAN, since our DFT code can't add it with our PAW files that hold 4f electrons in the core."], "values": {"gap_slope_with_pressure_meV_per_GPa": 10.6, "gap_slope_with_log_volume_eV": -1.05, "least_direct_gap_slope_with_log_volume_eV": -1.06, "hydrostatic_bulk_modulus_GPa": 98.4}, "structure": {"cell": {"a": 10.217, "b": 10.813, "c": 7.51, "beta": 126.16}, "sites": [["K", "4i", 0.1885, 0, 0.5253], ["Nd", "4g", 0, 0.1957, 0], ["W", "4h", 0, 0.3352, 0.5], ["W", "4i", 0.2996, 0, 0.0558], ["O", "4i", 0.0768, 0, 0.896], ["O", "4i", 0.4846, 0, 0.6584], ["O", "8j", 0.0453, 0.2359, 0.3553], ["O", "8j", 0.1695, 0.373, 0.0659], ["O", "8j", 0.2185, 0.3742, 0.736]], "relaxed_in": "r²SCAN", "starting_structure": "a measured one from the Crystallography Open Database"}, "ground_state": {"method": "r²SCAN", "program": "our DFT code", "energy_above_hull_meV_per_atom": 0, "band_gap_eV": 4.1, "band_gap_with_spin_orbit_eV": 4.03, "magnetic_order_without_4f_moments": "none"}, "notes_on_the_results": {"notes": ["With 2% less and more volume (steps of 0.02 in ln V), and the shape and atoms relaxed, the pressure changes by +2.06 and −1.87 GPa, which is a bulk modulus of 98.4 GPa. Each 1% of volume changes a by 0.39%, b by 0.29% and c by 0.40%, and the angles too.", "The r²SCAN gap changes by +21 meV when squeezed and by −21 meV when stretched, so dE/d ln V is −1.05 eV and dE/dP is 10.6 meV per GPa.", "The least direct gap changes by +21 meV when squeezed and by −21 meV when stretched, so its dE/d ln V is −1.06 eV and its dE/dP is 10.7 meV per GPa."]}, "run_times": {"this_property": ["Our DFT code, r²SCAN relaxation in a fixed cell, 7 runs (24 atoms, 5×5×5 k-mesh): from 25 s (4 steps) to 41 s (6 steps) on 16 vCPUs (AMD EPYC), summing to 4.0 min.", "Our DFT code, r²SCAN single point with band energies, 3 runs (24 atoms, 3×3×3 k-mesh): from 7 s (bands at 52 k-points) to 12 s (bands at 53 k-points) on 16 vCPUs (AMD EPYC), summing to 30 s.", "Together these used 72 vCPU-minutes."]}}